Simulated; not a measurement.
{"formula": "Nb2CAs", "space_group": "P6_3/mmc", "property": "the optical frequencies, with the atoms that move in each", "method": {"name": "lattice dynamics at Γ, starting from the crystal as relaxed in revPBE+D3", "program": "our DFT code", "run_in": "revPBE+D3", "as_run": ["Our DFT code calculated the vibrations at Γ by perturbation theory in revPBE+D3, for the relaxed crystal."], "in_general": "The harmonic frequencies at the zone centre of the primitive cell are calculated in the ground state's own method and magnetic order, for a metal or an insulator. They leave out the longitudinal shift, anharmonicity and the rest of the zone, so they can't show that a crystal is stable. Against 15 or more crystals' measurements, r²SCAN's and HSE06's highest frequency was typically 2 or 3% off, more if soft. Our DFT code gives the force constants, or VASP the forces on displaced atoms, from which our own scripts take them. The scripts impose the crystal's symmetry and the acoustic sum rule, and find the modes."}, "notes": ["Our DFT code calculated the vibrations at Γ by perturbation theory in revPBE+D3, for the relaxed crystal."], "structure": {"cell": {"a": 3.272, "c": 11.866}, "sites": [["Nb", "4f", "1/3", "2/3", 0.5952], ["C", "2a", 0, 0, 0], ["As", "2c", "1/3", "2/3", 0.25]], "relaxed_in": "revPBE+D3", "starting_structure": "a calculated one from the Materials Project"}, "values": {"lowest_optical_vibration_at_Γ_in_cm⁻¹": 120, "highest_vibration_at_Γ_without_the_longitudinal_shift_in_cm⁻¹": 644}, "notes_on_the_results": {"notes": ["Optical vibrations at Γ in cm⁻¹, each with the element that has the largest share of its kinetic energy: 120 (×2, 94% Nb), 139 (×2, 66% As), 161 (96% Nb), 197 (60% As), 209 (×2, 100% Nb), 213 (×2, 73% As), 246 (×2, 66% Nb), 279 (71% As), 290 (100% Nb), 316 (60% Nb), 561 (96% C), 564 (96% C), 634 (×2, 94% C), 644 (×2, 94% C).", "Each element's frequency in cm⁻¹, if one of its atoms moved in every primitive cell, all in step, with the other atoms held, as a root mean square over sites and directions: Nb 215, C 599 and As 206. That leaves out the forces between an atom and its own copies, the nearest 3.3 Å away, so an atom that moved alone could be far faster. The root mean square of all the frequencies at Γ, with the three acoustic ones as zero, is 351 cm⁻¹."]}, "run_times": {"this_calculation": ["Our DFT code, revPBE+D3 DFPT Γ-point phonons with their ground state (8 atoms, 1,125 k-points): 98 s on 16 vCPUs (AMD EPYC)."]}}